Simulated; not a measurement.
{"formula": "Y4OsBr4", "space_group": "C2/c", "property": "electric field gradients and quadrupole couplings", "method": {"name": "r²SCAN+rVV10", "program": "dft", "known_error": "These runs use's own PAW data, which differ from the ground state's."}, "notes": ["The gradients are for atoms at rest. Vzz is the tensor's principal value of largest size. A coupling is the size of eQVzz/h, for the isotope's tabulated quadrupole moment Q (Stone, IAEA, INDC(NDS)-0833, 2021). A site's number counts its element's sites in the structure's order.", "Spin–orbit coupling is left out, which can move the gradients at and beside Os. In our tests it moved some heavy elements' by next to nothing, and Bi's in Bi₂Se₃ by over half.", "We haven't compared a gradient at Os with measurement, so the known error doesn't cover it.", "The remaining notes are on the crystal's structure and ground state.", "With spin–orbit coupling a gap in r²SCAN+rVV10 is usually too narrow, so it needn't be nearer the real one than the gap without."], "caution": "The crystal's structure or ground state is in some doubt; see the notes after the results.", "values": {"sites": {"Y1": {"Vzz_1e21_V_per_m2": 7.39, "asymmetry": 0.5}, "Y2": {"Vzz_1e21_V_per_m2": 6.5, "asymmetry": 0.47}, "Os": {"Vzz_1e21_V_per_m2": 17.6, "asymmetry": 0.01, "Vzz_axis": "along c", "isotope": "189Os", "quadrupole_coupling_size_MHz": 366, "highest_NQR_line_MHz": 183}, "Br1": {"Vzz_1e21_V_per_m2": 9.1, "asymmetry": 0.45, "isotope": "79Br", "quadrupole_coupling_size_MHz": 67.9, "highest_NQR_line_MHz": 35.1}, "Br2": {"Vzz_1e21_V_per_m2": 7.94, "asymmetry": 0.6, "isotope": "79Br", "quadrupole_coupling_size_MHz": 59.3, "highest_NQR_line_MHz": 31.3}}}, "structure": {"cell": {"a": 12.519, "b": 12.398, "c": 6.568, "beta": 90.88}, "sites": [["Y", "8f", 0.0764, 0.1763, 0.4899], ["Y", "8f", 0.1751, 0.0763, 0.0101], ["Os", "4e", 0, 0.9945, 0.25], ["Br", "8f", 0.1184, 0.3045, 0.0947], ["Br", "8f", 0.1933, 0.388, 0.5964]], "relaxed_in": "r²SCAN+rVV10", "starting_structure": "a calculated one from the Materials Project"}, "ground_state": {"method": "r²SCAN+rVV10", "program": "dft", "energy_above_hull_meV_per_atom": 0, "magnetic_order": "none"}, "notes_on_the_results": {"notes": ["By Löwdin's projections in the DFT code, Os's d orbitals hold 6.98 electrons, and dxy + dx²−y² − (dxz + dyz)/2 − dz² is +0.03, with z along the axis of Vzz. These counts move charge from anions to cations, so they compare only between sites with like neighbours, and to about 0.03 electron. A positive imbalance makes Vzz more positive, but uneven p orbitals, which aren't counted, often outweigh it.", "The remaining notes are on the crystal's structure and ground state.", "At its size, the gap in r²SCAN+rVV10 is typically 20 to 40% too narrow, by our tests, and can be under half the real one."]}, "run_times": {"this_property": ["r²SCAN+rVV10 single point with electric field gradients (18 atoms, 72 k-points): 31 s on 4 vCPUs (Intel Xeon).", "r²SCAN+rVV10 single point (18 atoms, 72 k-points): 22 s on 16 vCPUs (AMD EPYC).", "Together these used 7.9 vCPU-minutes."]}}